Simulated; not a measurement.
{"material": "amorphous SiO₂/largely crystalline HfO₂ with an oxide layer of 75% Ba and 25% Dy", "family": "dipole layers between amorphous silica and largely crystalline hafnia", "design": {"dopant": "Ba", "codopant": "Dy", "share": 25}, "added_cations_1e14_per_cm2": {"Ba": 5.44, "Dy": 1.81}, "method": "Learned potentials made this structure. NEP89 quenched the two films, and PET-MAD relaxed them, and then, with every mass set to 25 u, melted the middle of the stack at 5000 K, held it at 3200 K for 4.5 ps, cooled it to 1400 K in 9 ps and then to 100 K, and relaxed it. r²SCAN in our DFT code at 500 eV (PAW, Γ point, dipole correction) then relaxed it for up to 12 steps, towards 0.12 eV/Å. Atoms tagged 0 stayed where the potentials put them, and those tagged 2 moved as one body. The undoped stacks' and crystalline oxides' values were calculated beforehand in our DFT code, with the same PAW files. A threshold shift is the vacuum step of a blank, which is the same stack with a layer of HfO₂, less this stack's. The learned potential is poor for open 4f shells, so it melted Y in place of Dy, and only the DFT relaxation tells the two apart. There Dy is trivalent, with its 4f electrons held in the core, so their levels are left out of the gap.", "check_against_measurements": "This method missed its check: for six elements, differences between mean shifts were 0.32 V off, where 0.25 was allowed and predicting no change gives 0.44. That supports a large change's direction, and not its size. The other quantities are unchecked. No measured shift was compared for Ba. Measured with Dy alone, in other stacks: about −0.25 V from a 1 nm cap, of which an unknown share reached the interface (Van Elshocht et al., Journal of Vacuum Science and Technology B 27, 209, 2009).", "limits": "There is no silicon channel, gate metal or fixed charge, and the layer was put at the interface by hand. The potentials have no explicit long-range electrostatics. PET-MAD's energies favour large dipoles more than r²SCAN's do, so it probably exaggerates differences between layers. The slab's free faces can set its gap. The melt's height is fixed by an assumed volume for each oxide, which the added thickness mostly repeats.", "note": "This is one small glass. Its step scatters from glass to glass by 0.6 to 1.2 V, depending on the layer, so only the mean of many is a prediction. A state's shares are as our DFT code divides it among the atoms, and another division would give other shares.", "caution": "Some of these results are doubtful; see the notes after them.", "zero_of_the_shifts": "The blank only adds HfO₂ to HfO₂, which should shift nothing, yet its vacuum step lies 0.26 ± 0.05 V from that of the stack with no layer, for an unknown cause. So the zero of these shifts is unsure by about that much, and those from the blank were mostly more negative than the measured ones.", "threshold_shift_of_all_cells_V": {"mean": -1.202, "standard_error": 0.08, "cells": 128, "mean_from_the_stack_with_no_layer": -0.937}, "r2SCAN": {"vacuum_step_hafnia_less_silica_eV": 0.943, "slab_gap_eV": 3.077, "highest_filled_state_shares": {"O": 0.95, "Si": 0.0, "Hf": 0.04, "Ba": 0.0, "Dy": 0.0}, "lowest_empty_state_shares": {"O": 0.63, "Si": 0.36, "Hf": 0.0, "Ba": 0.01, "Dy": 0.0}, "threshold_shift_V": -2.55, "largest_force_left_eV_per_angstrom": 0.076, "dopants": {"Ba": {"effective_coordination_number": 5.92, "oxygen_bond_angstrom": 2.723, "share_of_its_oxygens_on_Si": 0.46, "share_of_its_oxygens_on_Hf": 0.58}, "Dy": {"effective_coordination_number": 5.09, "oxygen_bond_angstrom": 2.232, "share_of_its_oxygens_on_Si": 0.45, "share_of_its_oxygens_on_Hf": 0.55}}, "Si_O_Si_bridges": 42, "oxygens_on_one_Si": 11, "O_O_bonds": 0}, "structure_from_the_learned_potentials": {"cell_angstrom": [10.5, 10.5, 29.0], "elements": "O O O Si O Si O Si O O O Si Si O Si O Si O O Si O O O Si Si O O O Si Si O Si O Si O Si O Si O Si O O Si O Si O O O O Si O O O O O O O O O O Si O Si O Si O O O O O Si O Hf Hf O Hf O O O O O O Hf O Hf Hf O Hf O Hf O O O O O Hf Hf Hf O O Hf O Hf O O O O Hf Hf O O O Hf O O O Hf O O Hf O O O Hf O O O O O O Hf O Hf O O O Hf O O Hf O O Hf O Ba Ba Dy O Dy O O O Ba Ba O Ba O O O Ba O", "tags": "11101001101000111110100100000011100101010110010010110101001111001000111022211212212212111122111211121212112121212212112221222121211121221212122111111111111111111", "positions_angstrom": [[2.757, 5.799, 9.842], [3.017, 1.35, 11.615], [4.636, 0.298, 9.736], [3.048, 6.274, 8.319], [4.531, 6.182, 11.999], [3.704, 4.766, 5.854], [3.866, 1.414, 7.364], [4.476, 1.651, 14.696], [9.254, 8.04, 12.009], [5.513, 8.206, 5.239], [6.644, 3.639, 13.352], [8.765, 9.824, 6.172], [5.03, 0.634, 8.181], [2.208, 0.648, 5.415], [2.34, 8.464, 12.696], [3.083, 0.857, 14.822], [5.646, 7.869, 8.591], [9.224, 4.225, 13.648], [8.551, 1.356, 9.616], [8.962, 6.721, 6.363], [8.258, 2.077, 14.995], [8.94, 5.704, 7.642], [10.147, 10.12, 5.327], [3.088, 5.841, 11.452], [7.987, 1.631, 8.158], [7.657, 6.452, 5.392], [0.04, 3.918, 8.8], [5.44, 9.821, 7.289], [5.764, 9.775, 5.682], [8.961, 4.293, 8.439], [2.291, 9.972, 9.749], [3.394, 10.481, 10.785], [0.613, 1.302, 8.912], [3.611, 1.467, 5.764], [2.461, 5.691, 5.251], [7.985, 3.557, 14.414], [8.666, 0.412, 7.361], [8.922, 1.575, 11.137], [1.766, 6.825, 7.497], [0.905, 10.217, 8.975], [6.324, 6.992, 7.436], [8.22, 4.461, 9.823], [3.279, 2.925, 11.217], [6.371, 1.542, 8.231], [6.106, 6.777, 5.831], [9.338, 0.206, 11.894], [8.414, 3.063, 7.509], [5.112, 5.533, 5.428], [1.024, 9.359, 12.35], [1.471, 6.856, 5.888], [6.347, 8.43, 9.826], [10.353, 9.373, 9.886], [4.819, 0.511, 5.087], [2.722, 4.277, 11.998], [8.879, 8.308, 6.768], [4.933, 3.028, 11.332], [3.632, 4.993, 7.474], [3.628, 3.132, 5.441], [2.04, 6.98, 12.013], [10.279, 2.566, 11.076], [10.105, 9.294, 11.525], [7.423, 4.497, 15.638], [1.202, 9.896, 5.834], [1.726, 8.403, 5.354], [6.073, 2.438, 12.386], [1.096, 9.805, 7.438], [4.09, 7.516, 8.517], [7.354, 10.024, 5.355], [7.488, 1.944, 11.788], [2.296, 3.015, 9.896], [0.705, 2.714, 9.664], [10.402, 6.494, 5.621], [4.012, 9.61, 23.479], [9.269, 9.605, 23.491], [5.159, 0.857, 23.913], [4.344, 9.567, 18.805], [4.003, 1.019, 19.129], [0.232, 2.605, 22.094], [3.622, 9.029, 17.07], [5.484, 6.109, 22.094], [5.155, 4.36, 23.908], [4.206, 7.674, 19.492], [4.008, 6.106, 23.478], [8.015, 2.605, 21.908], [8.36, 4.317, 17.479], [1.35, 0.857, 22.376], [9.712, 2.997, 18.739], [2.387, 6.764, 15.822], [9.149, 8.182, 19.223], [0.756, 4.368, 18.339], [0.235, 9.606, 22.096], [8.01, 6.108, 21.907], [1.474, 7.485, 20.198], [9.243, 0.743, 20.102], [7.425, 4.364, 20.128], [1.345, 7.856, 22.372], [8.031, 6.36, 19.777], [2.926, 2.522, 19.789], [7.253, 5.934, 17.941], [2.719, 0.862, 23.852], [7.424, 0.718, 16.292], [10.412, 7.851, 23.906], [3.087, 6.12, 19.848], [5.154, 7.857, 23.91], [6.234, 9.68, 18.239], [7.261, 2.663, 17.872], [7.973, 0.857, 23.87], [7.828, 9.749, 19.621], [4.009, 2.606, 23.481], [1.377, 1.275, 20.138], [2.758, 6.103, 21.889], [4.039, 4.351, 19.587], [1.346, 4.355, 22.374], [2.764, 9.618, 21.891], [6.695, 0.901, 20.283], [5.49, 9.61, 22.099], [8.004, 2.373, 19.839], [4.253, 6.044, 15.752], [2.715, 4.358, 23.847], [9.267, 2.602, 23.491], [0.23, 6.104, 22.091], [0.732, 7.909, 16.426], [7.969, 7.857, 23.864], [6.6, 4.357, 22.39], [10.412, 4.354, 23.909], [2.109, 2.958, 17.952], [2.762, 2.604, 21.89], [10.124, 4.465, 16.559], [2.716, 7.859, 23.842], [6.875, 7.922, 20.297], [0.476, 7.78, 18.533], [1.994, 6.075, 17.935], [9.264, 6.103, 23.49], [7.4, 9.65, 15.209], [7.969, 4.356, 23.864], [8.019, 9.614, 21.908], [0.106, 0.916, 18.534], [10.416, 0.854, 23.911], [1.504, 4.396, 20.231], [6.604, 0.858, 22.393], [5.38, 1.272, 13.281], [5.489, 2.607, 22.1], [6.599, 7.858, 22.391], [1.098, 9.662, 18.363], [4.893, 3.705, 17.236], [9.694, 5.494, 11.422], [5.233, 5.354, 13.912], [6.745, 6.824, 14.018], [1.891, 9.981, 16.118], [8.663, 0.138, 17.812], [3.589, 9.282, 11.899], [4.188, 3.254, 14.626], [9.388, 6.675, 14.864], [6.094, 7.764, 16.451], [5.487, 1.345, 15.946], [6.663, 8.85, 12.562], [1.429, 5.591, 14.745], [2.567, 8.308, 14.287], [9.76, 5.759, 18.821], [1.07, 2.97, 14.802], [0.548, 1.088, 16.554]]}, "structure_after_r2SCAN": {"cell_angstrom": [10.5, 10.5, 29.0], "elements": "O O O Si O Si O Si O O O Si Si O Si O Si O O Si O O O Si Si O O O Si Si O Si O Si O Si O Si O Si O O Si O Si O O O O Si O O O O O O O O O O Si O Si O Si O O O O O Si O Hf Hf O Hf O O O O O O Hf O Hf Hf O Hf O Hf O O O O O Hf Hf Hf O O Hf O Hf O O O O Hf Hf O O O Hf O O O Hf O O Hf O O O Hf O O O O O O Hf O Hf O O O Hf O O Hf O O Hf O Ba Ba Dy O Dy O O O Ba Ba O Ba O O O Ba O", "tags": "11101001101000111110100100000011100101010110010010110101001111001000111022211212212212111122111211121212112121212212112221222121211121221212122111111111111111111", "positions_angstrom": [[2.68, 5.85, 9.82], [3.032, 1.502, 11.53], [4.677, 0.354, 9.731], [3.048, 6.274, 8.319], [4.521, 6.267, 11.879], [3.704, 4.766, 5.854], [3.866, 1.414, 7.364], [4.419, 2.107, 14.5], [9.259, 8.218, 12.029], [5.513, 8.206, 5.239], [6.645, 4.047, 13.077], [8.765, 9.824, 6.172], [5.03, 0.634, 8.181], [2.208, 0.648, 5.415], [2.377, 8.664, 12.592], [3.005, 1.356, 14.516], [5.652, 7.85, 8.615], [9.173, 4.665, 13.475], [8.574, 1.385, 9.606], [8.962, 6.721, 6.363], [8.157, 2.518, 14.795], [8.94, 5.704, 7.642], [10.147, 10.12, 5.327], [3.054, 5.954, 11.424], [7.987, 1.631, 8.158], [7.657, 6.452, 5.392], [0.04, 3.918, 8.8], [5.44, 9.821, 7.289], [5.764, 9.775, 5.682], [8.961, 4.293, 8.439], [2.315, 10.09, 9.694], [3.401, 10.627, 10.736], [0.621, 1.368, 8.851], [3.611, 1.467, 5.764], [2.461, 5.691, 5.251], [7.927, 3.991, 14.222], [8.666, 0.412, 7.361], [8.911, 1.724, 11.118], [1.766, 6.825, 7.497], [0.91, 10.29, 8.957], [6.324, 6.992, 7.436], [8.222, 4.468, 9.817], [3.273, 3.078, 11.13], [6.371, 1.542, 8.231], [6.106, 6.777, 5.831], [9.291, 0.343, 11.884], [8.414, 3.063, 7.509], [5.112, 5.533, 5.428], [1.05, 9.56, 12.269], [1.471, 6.856, 5.888], [6.391, 8.485, 9.784], [10.346, 9.477, 9.872], [4.819, 0.511, 5.087], [2.634, 4.39, 11.924], [8.879, 8.308, 6.768], [4.913, 3.244, 11.12], [3.632, 4.993, 7.474], [3.628, 3.132, 5.441], [2.067, 7.178, 11.926], [10.32, 2.624, 11.062], [10.102, 9.457, 11.514], [7.273, 4.971, 15.374], [1.202, 9.896, 5.834], [1.726, 8.403, 5.354], [6.072, 2.783, 12.223], [1.096, 9.805, 7.438], [4.09, 7.516, 8.517], [7.354, 10.024, 5.355], [7.472, 2.15, 11.7], [2.307, 3.103, 9.801], [0.727, 2.751, 9.653], [10.402, 6.494, 5.621], [3.938, 10.369, 23.164], [9.195, 10.364, 23.176], [5.085, 1.616, 23.598], [4.398, 10.417, 18.613], [4.027, 1.874, 18.861], [0.158, 3.364, 21.779], [3.649, 9.968, 16.908], [5.41, 6.868, 21.779], [5.081, 5.119, 23.593], [4.175, 8.437, 19.135], [3.934, 6.866, 23.163], [7.941, 3.364, 21.593], [8.242, 4.967, 17.279], [1.276, 1.616, 22.061], [9.7, 3.666, 18.453], [2.277, 7.199, 15.596], [9.163, 8.903, 19.03], [0.677, 5.056, 18.062], [0.161, 10.366, 21.781], [7.936, 6.868, 21.592], [1.463, 8.231, 19.911], [9.234, 1.448, 19.846], [7.574, 5.099, 19.567], [1.27, 8.615, 22.057], [8.04, 7.142, 19.439], [2.867, 3.323, 19.516], [7.342, 6.765, 17.534], [2.644, 1.621, 23.536], [7.323, 1.194, 16.168], [10.338, 8.61, 23.591], [3.082, 6.877, 19.546], [5.08, 8.616, 23.594], [6.268, 10.489, 17.892], [7.238, 3.221, 17.6], [7.899, 1.616, 23.554], [7.834, 10.456, 19.361], [3.935, 3.366, 23.166], [1.362, 2.008, 19.822], [2.684, 6.863, 21.574], [4.04, 5.114, 19.335], [1.272, 5.114, 22.059], [2.689, 10.377, 21.576], [6.661, 1.608, 19.979], [5.416, 10.369, 21.784], [8.017, 3.046, 19.556], [4.141, 6.459, 15.591], [2.641, 5.117, 23.532], [9.192, 3.362, 23.176], [0.156, 6.863, 21.776], [0.719, 8.511, 16.142], [7.895, 8.617, 23.549], [6.526, 5.117, 22.075], [10.338, 5.113, 23.593], [2.122, 3.756, 17.624], [2.688, 3.364, 21.575], [9.972, 5.124, 16.32], [2.642, 8.618, 23.526], [6.814, 8.673, 19.956], [0.451, 8.435, 18.266], [1.95, 6.761, 17.696], [9.19, 6.862, 23.175], [7.366, 10.136, 15.056], [7.894, 5.115, 23.549], [7.944, 10.374, 21.593], [0.101, 1.562, 18.252], [10.342, 1.613, 23.596], [1.454, 5.106, 19.93], [6.53, 1.617, 22.078], [5.362, 1.657, 13.143], [5.415, 3.366, 21.785], [6.525, 8.617, 22.076], [1.065, 10.318, 18.071], [4.822, 4.148, 17.02], [9.741, 5.745, 11.302], [5.307, 5.772, 13.863], [6.622, 7.417, 13.918], [1.844, 10.539, 15.888], [8.73, 0.738, 17.562], [3.636, 9.432, 11.812], [4.198, 3.714, 14.398], [9.184, 7.266, 14.755], [5.798, 8.41, 16.27], [5.384, 1.808, 15.77], [6.672, 9.412, 12.53], [1.298, 6.095, 14.484], [2.691, 8.668, 14.158], [9.79, 6.527, 18.547], [1.065, 3.525, 14.606], [0.595, 1.738, 16.307]]}, "notes_on_the_results": {"known_limit": "Where our DFT code holds a lanthanide's 4f shell in the core, it uses pslibrary's PAW files with an added f projector. That projector was set by agreement with VASP, so a repeat in VASP isn't wholly independent. "}, "run_times": ["melt and quench of 2 cells with the learned potential PET-MAD, 64 runs (161 atoms): 2,192 to 5,043 s each on 4 vCPUs (AMD EPYC, Intel Xeon).", "r²SCAN relaxation in our DFT code, 128 runs (161 atoms): 113 to 1,314 s each on 16 vCPUs (AMD EPYC, Intel Xeon).", "HSE06 single point in our DFT code, 4 runs (161 atoms): 537 to 1,134 s each on 16 vCPUs (AMD EPYC, Intel Xeon)."]}